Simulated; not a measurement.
{"formula": "ZrTiGe2Sb2", "space_group": "P4mm", "property": "electric field gradients and quadrupole couplings", "method": {"name": "r²SCAN", "program": "dft", "known_error": "In our tests on 74 crystals, 83 quadrupole couplings of various elements lay typically 10% from the measured ones, and within 25% four times in five, though small ones can be far off."}, "notes": ["The gradients are for atoms at rest. Vzz is the tensor's principal value of largest size. A coupling is the size of eQVzz/h, for the isotope's tabulated quadrupole moment Q (Stone, IAEA, INDC(NDS)-0833, 2021). A site's number counts its element's sites in the structure's order.", "Spin–orbit coupling is left out, which can move the gradients at and beside Sb. In our tests it moved some heavy elements' by next to nothing, and Bi's in Bi₂Se₃ by over half."], "caution": "Some of these results are doubtful; see the notes after them.", "structure": {"cell": {"a": 3.762, "c": 8.482}, "sites": [["Zr", "1a", 0, 0, 0], ["Ti", "1b", 0.5, 0.5, 0.496], ["Ge", "2c", 0.5, 0, 0.2573], ["Sb", "1a", 0, 0, 0.625], ["Sb", "1b", 0.5, 0.5, 0.8505]], "relaxed_in": "r²SCAN", "starting_structure": "a calculated one from the Open Quantum Materials Database"}, "values": {"sites": {"Zr": {"Vzz_1e21_V_per_m2": -0.77, "asymmetry": 0.0, "isotope": "91Zr", "quadrupole_coupling_size_MHz": 3.27, "highest_NQR_line_MHz": 0.982}, "Ti": {"Vzz_1e21_V_per_m2": -1.96, "asymmetry": 0.0, "isotope": "49Ti", "quadrupole_coupling_size_MHz": 11.7, "highest_NQR_line_MHz": 2.5}, "Ge": {"Vzz_1e21_V_per_m2": -15.2, "asymmetry": 0.06, "isotope": "73Ge", "quadrupole_coupling_size_MHz": 72.0, "highest_NQR_line_MHz": 12.0}, "Sb1": {"Vzz_1e21_V_per_m2": 6.88, "asymmetry": 0.0, "Vzz_axis": "along c (towards a neighbouring Zr)", "isotope": "121Sb", "quadrupole_coupling_size_MHz": 90.3, "highest_NQR_line_MHz": 27.1}, "Sb2": {"Vzz_1e21_V_per_m2": 6.74, "asymmetry": 0.0, "Vzz_axis": "along c (towards a neighbouring Ti)", "isotope": "121Sb", "quadrupole_coupling_size_MHz": 88.5, "highest_NQR_line_MHz": 26.5}}}, "ground_state": {"method": "r²SCAN", "program": "dft", "energy_above_hull_meV_per_atom": 16, "magnetic_order": "none"}, "notes_on_the_results": {"notes": ["By Löwdin's projections, Sb1's p orbital along the axis of Vzz holds 1.11 electrons, and the two across it 1.18 each on average; Sb2's p orbital along the axis of Vzz holds 1.15 electrons, and the two across it 1.17 each on average. These counts move charge from anions to cations, so they compare only between sites with like neighbours, and to about 0.03 electron. In our tests an imbalance of under 0.2 electron followed the gradient poorly.", "At Zr, Ti and Ge, a coarser mesh of k-points may change the gradient by up to a quarter, or by 0.04 × 10²¹ V/m² where it is small."]}, "run_times": {"this_property": ["r²SCAN single point with electric field gradients (6 atoms, 3,388 k-points): 15 s on 16 vCPUs (AMD EPYC).", "r²SCAN single point with electric field gradients (6 atoms, 1,568 k-points): 34 s on 4 vCPUs (AMD EPYC).", "r²SCAN single point (6 atoms, 726 k-points): 24 s on 4 vCPUs (AMD EPYC).", "Together these used 7.9 vCPU-minutes."]}}